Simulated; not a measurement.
{"formula": "Y2MoTe3O12", "space_group": "Pnma", "property": "electric field gradients and quadrupole couplings", "method": {"name": "r²SCAN+rVV10", "program": "dft", "known_error": "In our tests on 74 crystals, 83 quadrupole couplings of various elements lay typically 10% from the measured ones, and within 25% four times in five, though small ones can be far off."}, "notes": ["The gradients are for atoms at rest. Vzz is the tensor's principal value of largest size. A coupling is the size of eQVzz/h, for the isotope's tabulated quadrupole moment Q (Stone, IAEA, INDC(NDS)-0833, 2021). A site's number counts its element's sites in the structure's order.", "Spin–orbit coupling is left out, which can move the gradients at and beside Te. In our tests it moved some heavy elements' by next to nothing, and Bi's in Bi₂Se₃ by over half.", "The remaining notes are on the crystal's structure and ground state.", "In a wide-gap oxide of Ti, V, Nb, Ta, Mo or W, the gap in r²SCAN+rVV10 is typically 0 to 15% below the measured edge of absorption, by our tests."], "caution": "Some of these results are doubtful; see the notes after them.", "structure": {"cell": {"a": 17.364, "b": 11.098, "c": 5.189}, "sites": [["Y", "8d", 0.0609, 0.0777, 0.2467], ["Mo", "4c", 0.1772, 0.25, 0.7349], ["Te", "4c", 0.4515, 0.25, 0.7807], ["Te", "8d", 0.1709, 0.5863, 0.7279], ["O", "4c", 0.0377, 0.25, 0.4885], ["O", "4c", 0.1197, 0.25, 0.0234], ["O", "4c", 0.2703, 0.25, 0.849], ["O", "4c", 0.3587, 0.25, 0.354], ["O", "8d", 0.0104, 0.6151, 0.0982], ["O", "8d", 0.071, 0.5633, 0.5832], ["O", "8d", 0.1596, 0.5111, 0.0418], ["O", "8d", 0.1716, 0.1181, 0.5354]], "relaxed_in": "r²SCAN+rVV10", "starting_structure": "a measured one from the Crystallography Open Database"}, "values": {"sites": {"Y": {"Vzz_1e21_V_per_m2": 5.43, "asymmetry": 0.15}, "Mo": {"Vzz_1e21_V_per_m2": -7.36, "asymmetry": 0.73, "isotope": "95Mo", "quadrupole_coupling_size_MHz": 3.92, "highest_NQR_line_MHz": 1.08}, "Te1": {"Vzz_1e21_V_per_m2": -48.5, "asymmetry": 0.17}, "Te2": {"Vzz_1e21_V_per_m2": -51.2, "asymmetry": 0.49}, "O1": {"Vzz_1e21_V_per_m2": 9.38, "asymmetry": 0.09, "Vzz_axis": "towards a neighbouring Te", "isotope": "17O", "quadrupole_coupling_size_MHz": 5.81, "highest_NQR_line_MHz": 1.74}, "O2": {"Vzz_1e21_V_per_m2": 3.16, "asymmetry": 0.9, "Vzz_axis": "towards a neighbouring Mo", "isotope": "17O", "quadrupole_coupling_size_MHz": 1.96, "highest_NQR_line_MHz": 0.526}, "O3": {"Vzz_1e21_V_per_m2": -1.36, "asymmetry": 0.3, "Vzz_axis": "at 84° to its shortest bond (to Mo)", "isotope": "17O", "quadrupole_coupling_size_MHz": 0.845, "highest_NQR_line_MHz": 0.249}, "O4": {"Vzz_1e21_V_per_m2": 11.3, "asymmetry": 0.59, "Vzz_axis": "along b", "isotope": "17O", "quadrupole_coupling_size_MHz": 6.97, "highest_NQR_line_MHz": 1.97}, "O5": {"Vzz_1e21_V_per_m2": 10.8, "asymmetry": 0.32, "Vzz_axis": "towards a neighbouring Te", "isotope": "17O", "quadrupole_coupling_size_MHz": 6.67, "highest_NQR_line_MHz": 1.96}, "O6": {"Vzz_1e21_V_per_m2": 10.8, "asymmetry": 0.12, "Vzz_axis": "towards a neighbouring Te", "isotope": "17O", "quadrupole_coupling_size_MHz": 6.68, "highest_NQR_line_MHz": 2.0}, "O7": {"Vzz_1e21_V_per_m2": 11.0, "asymmetry": 0.12, "Vzz_axis": "towards a neighbouring Te", "isotope": "17O", "quadrupole_coupling_size_MHz": 6.82, "highest_NQR_line_MHz": 2.04}, "O8": {"Vzz_1e21_V_per_m2": -2.97, "asymmetry": 0.85, "Vzz_axis": "at 88° to its shortest bond (to Mo)", "isotope": "17O", "quadrupole_coupling_size_MHz": 1.84, "highest_NQR_line_MHz": 0.498}}}, "ground_state": {"method": "r²SCAN+rVV10", "program": "dft", "energy_above_hull_meV_per_atom": 0, "magnetic_order": "none"}, "notes_on_the_results": {"notes": ["By Löwdin's projections, O4's p orbital along the axis of Vzz holds 1.46 electrons, and the two across it 1.79 each on average; O6's p orbital along the axis of Vzz holds 1.48 electrons, and the two across it 1.78 each on average; O7's p orbital along the axis of Vzz holds 1.47 electrons, and the two across it 1.79 each on average. These counts move charge from anions to cations, so they compare only between sites with like neighbours, and to about 0.03 electron. In our tests such counts followed large changes of a gradient, but not always those of about 10%.", "Where the asymmetry is near 1, Vzz's sign and axis say little."]}, "run_times": {"this_property": ["r²SCAN+rVV10 single point with electric field gradients (72 atoms, 48 k-points): 52 s on 16 vCPUs (AMD EPYC).", "r²SCAN+rVV10 single point (72 atoms, 48 k-points): 66 s on 16 vCPUs (AMD EPYC).", "Together these used 31 vCPU-minutes."]}}